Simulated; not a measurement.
{"series": "on bare wurtzite ZnO(10-10): ZnEt₂ loses one Et after another, the first as it arrives from the gas", "what_changes": "the number of ligands already lost", "about": "These values are gathered from the members' own records, and the series may have further members that aren't given here. A pair of members is compared in the methods that have both. The methods disagree on it if two put it in opposite orders, each by more than any stated margin, and it's otherwise too close to tell if one is within that margin. Signs are counted likewise. A percentage is null where the mean size is within the margin. Agreement between methods doesn't show that they're right.", "quantities": [{"quantity": "the barrier from the lowest earlier minimum on the surface to the saddle, in eV", "methods_and_checks": [{"for": ["0"], "about": "Plane-wave PAW DFT on slabs in the DFT code, with no zero-point terms. A learned potential proposed the structures, r²SCAN+rVV10 converged them, and any other method is a single point on those. This sort of step missed our check against measurements. Against 2 measured activation energies of water's and methanol's sticking on Si(001), with zero-point terms added, r²SCAN+rVV10 was off by 0.45 eV on average (123% of their mean size), and too low in each. On the same structures the error was 0.27 eV (74%) in HSE06-D3(BJ), 0.33 eV (92%) in rev-vdW-DF2, 0.15 eV (40%) in RPBE. An apparent activation energy of sticking is only a rough measure of the saddle's energy from the gas. No precursor was checked. RPBE has no dispersion term, so can put a state that dispersion binds, as it does a large adsorbed molecule, far too high. The methods' agreement is therefore also counted without it."}, {"for": ["1"], "about": "Plane-wave PAW DFT on slabs in the DFT code, with no zero-point terms. A learned potential proposed the structures, r²SCAN+rVV10 converged them, and any other method is a single point on those. This sort of step hasn't been checked against measurements. Where 17 of our saddles' energies from the gas were set against experiments, mostly for small molecules on silicon and metals, r²SCAN+rVV10 was off by 0.38 eV on average (70% of their mean size), and too low in 16. On the same structures the error was 0.30 eV (55%) in rev-vdW-DF2, 0.28 eV (51%) in RPBE. RPBE has no dispersion term, so can put a state that dispersion binds, as it does a large adsorbed molecule, far too high. The methods' agreement is therefore also counted without it."}], "members": [{"member": "0", "note": "Its own record lists a doubt.", "r²SCAN+rVV10": 0.03, "HSE06-D3(BJ)": 0.06, "rev-vdW-DF2": -0.05, "RPBE": -0.09}, {"member": "1", "note": "Its own record lists a doubt.", "r²SCAN+rVV10": 2.23, "HSE06-D3(BJ)": 2.34, "rev-vdW-DF2": 2.12, "RPBE": 1.93}], "agreement": {"margin": 0.03, "all methods but RPBE": {"on_each_member's_sign": {"agree": 1, "disagree": 1}, "on_each_pair's_order": {"agree": 1, "disagree": 0}}, "all methods": {"on_each_member's_sign": {"agree": 1, "disagree": 1}, "on_each_pair's_order": {"agree": 1, "disagree": 0}}, "HSE06-D3(BJ) against r²SCAN+rVV10": {"on_each_member's_sign": {"agree": 1, "disagree": 0, "too_close_to_tell": 1}, "on_each_pair's_order": {"agree": 1, "disagree": 0}, "mean_difference": 0.07, "mean_absolute_difference_as_percent_of_the_mean_size": 6.2, "mean_absolute_difference_in_changes_between_members_as_percent_of_their_mean_size": 3.6}, "rev-vdW-DF2 against r²SCAN+rVV10": {"on_each_member's_sign": {"agree": 1, "disagree": 0, "too_close_to_tell": 1}, "on_each_pair's_order": {"agree": 1, "disagree": 0}, "mean_difference": -0.095, "mean_absolute_difference_as_percent_of_the_mean_size": 8.4, "mean_absolute_difference_in_changes_between_members_as_percent_of_their_mean_size": 1.4}, "RPBE against r²SCAN+rVV10": {"on_each_member's_sign": {"agree": 1, "disagree": 0, "too_close_to_tell": 1}, "on_each_pair's_order": {"agree": 1, "disagree": 0}, "mean_difference": -0.21, "mean_absolute_difference_as_percent_of_the_mean_size": 18.6, "mean_absolute_difference_in_changes_between_members_as_percent_of_their_mean_size": 8.2}}}, {"quantity": "the largest rise on the whole way from the reactants to the products, any desorption included, in eV", "methods_and_checks": [{"for": ["0"], "about": "Plane-wave PAW DFT on slabs in the DFT code, with no zero-point terms. A learned potential proposed the structures, r²SCAN+rVV10 converged them, and any other method is a single point on those. This sort of step missed our check against measurements. Against 2 measured activation energies of water's and methanol's sticking on Si(001), with zero-point terms added, r²SCAN+rVV10 was off by 0.45 eV on average (123% of their mean size), and too low in each. On the same structures the error was 0.27 eV (74%) in HSE06-D3(BJ), 0.33 eV (92%) in rev-vdW-DF2, 0.15 eV (40%) in RPBE. An apparent activation energy of sticking is only a rough measure of the saddle's energy from the gas. No precursor was checked. RPBE has no dispersion term, so can put a state that dispersion binds, as it does a large adsorbed molecule, far too high. The methods' agreement is therefore also counted without it."}, {"for": ["1"], "about": "Plane-wave PAW DFT on slabs in the DFT code, with no zero-point terms. A learned potential proposed the structures, r²SCAN+rVV10 converged them, and any other method is a single point on those. This sort of step hasn't been checked against measurements. Where 17 of our saddles' energies from the gas were set against experiments, mostly for small molecules on silicon and metals, r²SCAN+rVV10 was off by 0.38 eV on average (70% of their mean size), and too low in 16. On the same structures the error was 0.30 eV (55%) in rev-vdW-DF2, 0.28 eV (51%) in RPBE. RPBE has no dispersion term, so can put a state that dispersion binds, as it does a large adsorbed molecule, far too high. The methods' agreement is therefore also counted without it."}], "members": [{"member": "0", "note": "Its own record lists a doubt.", "r²SCAN+rVV10": 0.12, "HSE06-D3(BJ)": 0.1, "rev-vdW-DF2": 0.11, "RPBE": 0.06}, {"member": "1", "note": "Its own record lists a doubt.", "r²SCAN+rVV10": 2.23, "HSE06-D3(BJ)": 2.34, "rev-vdW-DF2": 2.12, "RPBE": 1.93}], "agreement": {"margin": 0.03, "all methods but RPBE": {"on_each_member's_sign": {"agree": 2, "disagree": 0}, "on_each_pair's_order": {"agree": 1, "disagree": 0}}, "all methods": {"on_each_member's_sign": {"agree": 2, "disagree": 0}, "on_each_pair's_order": {"agree": 1, "disagree": 0}}, "HSE06-D3(BJ) against r²SCAN+rVV10": {"on_each_member's_sign": {"agree": 2, "disagree": 0}, "on_each_pair's_order": {"agree": 1, "disagree": 0}, "mean_difference": 0.045, "mean_absolute_difference_as_percent_of_the_mean_size": 5.5, "mean_absolute_difference_in_changes_between_members_as_percent_of_their_mean_size": 6.2}, "rev-vdW-DF2 against r²SCAN+rVV10": {"on_each_member's_sign": {"agree": 2, "disagree": 0}, "on_each_pair's_order": {"agree": 1, "disagree": 0}, "mean_difference": -0.06, "mean_absolute_difference_as_percent_of_the_mean_size": 5.1, "mean_absolute_difference_in_changes_between_members_as_percent_of_their_mean_size": 4.7}, "RPBE against r²SCAN+rVV10": {"on_each_member's_sign": {"agree": 2, "disagree": 0}, "on_each_pair's_order": {"agree": 1, "disagree": 0}, "mean_difference": -0.18, "mean_absolute_difference_as_percent_of_the_mean_size": 15.3, "mean_absolute_difference_in_changes_between_members_as_percent_of_their_mean_size": 11.4}}}, {"quantity": "the reaction energy, in eV", "methods_and_checks": [{"for": ["0"], "about": "Plane-wave PAW DFT on slabs in the DFT code, with no zero-point terms. A learned potential proposed the structures, r²SCAN+rVV10 converged them, and any other method is a single point on those. This sort of step missed our check against measurements. Against 2 measured activation energies of water's and methanol's sticking on Si(001), with zero-point terms added, r²SCAN+rVV10 was off by 0.45 eV on average (123% of their mean size), and too low in each. On the same structures the error was 0.27 eV (74%) in HSE06-D3(BJ), 0.33 eV (92%) in rev-vdW-DF2, 0.15 eV (40%) in RPBE. An apparent activation energy of sticking is only a rough measure of the saddle's energy from the gas. No precursor was checked. RPBE has no dispersion term, so can put a state that dispersion binds, as it does a large adsorbed molecule, far too high. The methods' agreement is therefore also counted without it."}, {"for": ["1"], "about": "Plane-wave PAW DFT on slabs in the DFT code, with no zero-point terms. A learned potential proposed the structures, r²SCAN+rVV10 converged them, and any other method is a single point on those. This sort of step hasn't been checked against measurements. Where 17 of our saddles' energies from the gas were set against experiments, mostly for small molecules on silicon and metals, r²SCAN+rVV10 was off by 0.38 eV on average (70% of their mean size), and too low in 16. On the same structures the error was 0.30 eV (55%) in rev-vdW-DF2, 0.28 eV (51%) in RPBE. RPBE has no dispersion term, so can put a state that dispersion binds, as it does a large adsorbed molecule, far too high. The methods' agreement is therefore also counted without it."}], "members": [{"member": "0", "note": "Its own record lists a doubt.", "r²SCAN+rVV10": -1.83, "HSE06-D3(BJ)": -1.73, "rev-vdW-DF2": -1.48, "RPBE": -0.35}, {"member": "1", "note": "Its own record lists a doubt.", "r²SCAN+rVV10": 1.26, "HSE06-D3(BJ)": 1.33, "rev-vdW-DF2": 1.35, "RPBE": 1.36}], "agreement": {"margin": 0.03, "all methods but RPBE": {"on_each_member's_sign": {"agree": 2, "disagree": 0}, "on_each_pair's_order": {"agree": 1, "disagree": 0}}, "all methods": {"on_each_member's_sign": {"agree": 2, "disagree": 0}, "on_each_pair's_order": {"agree": 1, "disagree": 0}}, "HSE06-D3(BJ) against r²SCAN+rVV10": {"on_each_member's_sign": {"agree": 2, "disagree": 0}, "on_each_pair's_order": {"agree": 1, "disagree": 0}, "mean_difference": 0.085, "mean_absolute_difference_as_percent_of_the_mean_size": 5.5, "mean_absolute_difference_in_changes_between_members_as_percent_of_their_mean_size": 1.0}, "rev-vdW-DF2 against r²SCAN+rVV10": {"on_each_member's_sign": {"agree": 2, "disagree": 0}, "on_each_pair's_order": {"agree": 1, "disagree": 0}, "mean_difference": 0.22, "mean_absolute_difference_as_percent_of_the_mean_size": 14.2, "mean_absolute_difference_in_changes_between_members_as_percent_of_their_mean_size": 8.4}, "RPBE against r²SCAN+rVV10": {"on_each_member's_sign": {"agree": 2, "disagree": 0}, "on_each_pair's_order": {"agree": 1, "disagree": 0}, "mean_difference": 0.79, "mean_absolute_difference_as_percent_of_the_mean_size": 51.1, "mean_absolute_difference_in_changes_between_members_as_percent_of_their_mean_size": 44.7}}}]}